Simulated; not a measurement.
{"property": "adsorption energy", "adsorbate": "SiBr4", "adsorbate_name": "silicon tetrabromide", "adsorbate_formula": "Br4Si", "surface": "bare Mo(110)", "series": ["Adsorption of the compounds SiX4 on bare Mo(110), changing the ligands", "Adsorption of the compounds MBr4 on bare Mo(110), changing the central atom M", "Adsorption of SiBr4 on the close-packed faces of bare metals, changing the metal", "Adsorption of SiBr4 on the metals, nitrides and oxides that meet in selective deposition, changing the surface"], "definition": "The energy of the slab with one adsorbate, less those of the relaxed clean slab and the free adsorbate, so that a negative one means binding. It has no zero-point, thermal or spin–orbit term.", "method": "Plane-wave PAW DFT, with a dipole correction and Gaussian smearing of 0.2 eV, extrapolated to none. r²SCAN+rVV10 relaxed the slabs at a cutoff of 570 eV with a Γ-centred 3×3 mesh. rev-vdW-DF2 and vdW-DF2 each relaxed the lowest structure and its references again, with no search of its own (so a looser form may be lower in it) and with the slab scaled to its own lattice, at 510 eV (570 for vdW-DF2). The free adsorbate is in a box, at Γ with 0.01 eV of smearing. The DFT code's cutoffs are the middle of a smooth edge, and its single points have its search for lower electronic states. The slab's runs have no spin.", "slab": "The slab was cut from the bulk crystal, with 4 atomic layers. The lowest 2 are held at the bulk's places. Its cell has 64 Mo, and one adsorbate on one side, which is 0.89 per nm².", "search": "The learned potential PET-MAD with D3 and another learned potential proposed poses from 208 starts and 48 further moves. DFT took a few steps in 12 trials, and went on to relax 5. The search was for the whole molecule, and didn't look for its reactions, whose products may lie much lower. Starts were put in contact, so a barrier may lie between the gas and a structure here.", "known_errors": "Against 21 measured energies of atoms, CH₃, CO and NO on late transition metals, most at a higher coverage than ours, r²SCAN+rVV10 failed our check. It missed them by 0.55 eV on average (23% of their mean), always binding too strongly, and changes between like cases by 0.14 eV (38%). The other methods' errors in the energies were 20% in rev-vdW-DF2, 8% in vdW-DF2 and 8% in RPBE. For CO and NO alone r²SCAN+rVV10's error was 51%, and it put CO on another site on 4 of 5 metals where it is measured on top. None of those adsorbates had Br or Si. Against the RPA on its own structures, on Cu, Ru, Mo and TiN, r²SCAN+rVV10 bound molecules more strongly by 0.42 eV on average (44%, in 38 cases), and atoms and radicals by 0.45 eV (12%, in 17). rev-vdW-DF2 did so by 21% and 13%. In 70 random cases, two searches that were at least as thorough as this one differed by over 0.05 eV in five (by up to 1.2 eV, or about 50%), and in a sixth only one of them found a minimum with the molecule whole. So a lower structure is missed in a few per cent or more. In 25 cases, 1.3 to 2 times the area moved the energy by 0.02 eV on average (1%), and 0.19 at most. On ten metallic faces two more held layers moved CO's and O's energies by 0.06 eV on average (2%), and by 0.13 at most.", "outcome": "No start stayed whole when DFT relaxed it, even one that began with no bond to the surface, so there is no value for the whole adsorbate. The rest is for the lowest product of those starts or of the same at other sites, which needn't be the lowest that there is.", "energy_of_that_product_eV": {"r²SCAN+rVV10": -7.27, "rev-vdW-DF2": -6.72, "vdW-DF2": -5.44}, "agreement": "The 3 functionals agree on the sign. They span 1.83 eV, or 25% of r²SCAN+rVV10's value.", "in_r²SCAN+rVV10": {"geometry": {"about": "A bond here is a distance within 0.4 Å of the sum of two covalent radii, or 0.3 Å with H.", "binding": "It is split into BrSi (bonded to the surface's Mo) and 3 × Br (bonded to the surface's Mo). Within the adsorbate 3 Br–Si bonds opened.", "bonds_to_the_surface": {"adsorbate Si (which had bonds to 4 Br) to surface Mo": {"ang": [2.44, 2.44, 2.78, 2.78], "bond_index_ICOBI": [0.62, 0.62, 0.39, 0.39]}, "adsorbate Br (which had bonds to 1 Si) to surface Mo": {"ang": [2.65, 2.66, 2.66, 2.69, 2.69, 2.69, 2.7, 2.7, 2.71], "bond_index_ICOBI": [0.33, 0.33, 0.32, 0.31, 0.3, 0.3, 0.29, 0.3, 0.28]}}, "height_of_its_lowest_Si_over_the_outermost_Mo_ang": 1.76, "its_most_changed_bonds_free_and_adsorbed_ang": {"Br–Si": [[2.194, 2.234]]}, "largest_move_in_the_slab_but_for_H_ang": {"Mo": 0.1}, "shortest_distance_to_its_periodic_images_ang": 4.8}, "rVV10's_term_within_the_whole_eV": -0.8, "bader_charges_e": {"net_on_the_adsorbate's_atoms": -2.12, "at_its_closest_bonds_before_and_after": {"adsorbate Br (which had bonds to 1 Si)": [-0.68, -0.55], "adsorbate Si (which had bonds to 4 Br)": [2.72, 0.23], "surface Mo": [-0.07, 0.0]}}, "dipole_of_the_free_adsorbate_debye": 0.01, "work_function_clean_and_covered_eV": [4.74, 4.76], "d_band_centre_of_the_clean_site_from_the_fermi_level_eV": {"Mo": -0.22}, "other_relaxed_structures": [{"binding": "It is split into BrSi (bonded to the surface's Mo) and 3 × Br (bonded to the surface's Mo). Within the adsorbate 3 Br–Si bonds opened.", "energy_from_the_same_zero_eV": -7.04}], "structure": {"about": "In Å, from the slab's nearest atom, with z along the outward normal.", "cell_ang": [[10.891, 0.0, 0.0], [-3.63, 10.268, 0.0], [0.0, 0.0, 28.0]], "adsorbate": ["Si 0.94 1.34 1.81", "Br -3.05 6.09 2.14", "Br 1.30 6.88 2.14", "Br 0.89 1.37 4.04", "Br -4.00 1.00 2.14"], "nearest_atoms_of_the_slab": ["Mo 0.00 0.00 0.00", "Mo 1.89 2.69 0.01", "Mo -0.03 7.83 0.05", "Mo -2.65 0.03 0.07", "Mo -1.71 5.14 0.05", "Mo -4.51 5.20 0.06", "Mo 0.93 5.21 0.06", "Mo -2.69 7.76 0.05", "Mo -3.58 2.62 0.03", "Mo 2.78 7.72 0.04", "Mo -5.46 0.11 0.03", "Mo -0.83 2.62 0.09", "Mo 2.75 0.09 0.12", "Mo -6.36 2.66 0.04", "Mo -5.49 7.79 0.02", "Mo 3.75 5.17 0.02"]}}, "as_the_other_functionals_relaxed_it": {"rev-vdW-DF2": {"lattice_longer_by_percent": 0.1, "bond_from_its_Si_to_Mo_ang": 2.46}, "vdW-DF2": {"lattice_longer_by_percent": 2.7, "bond_from_its_Si_to_Mo_ang": 2.5}}, "orbital_levels_from_the_vacuum_eV": {"about": "An empty level within 1.2 eV of the vacuum is left out.", "r²SCAN+rVV10": {"free_adsorbate": {"highest_filled": -7.7, "lowest_empty": -2.33}}}, "runs_below": "They are those on the slab with its adsorbate, and any that ran out of memory. The references' had like inputs, and are left out with their warnings. The first steps were stopped after six on purpose, which the DFT code can call a failure.", "run_times": ["relaxations with a learned potential, and not DFT (69 atoms): 17 s on one shared H100.", "search for poses with the learned potential PET-MAD-S 1.6.0 and D3 (69 atoms): 564 s on 16 vCPUs (AMD EPYC).", "r²SCAN+rVV10 first steps from several poses in the DFT code, 3 runs (69 atoms): 936 to 1,867 s each on 8 vCPUs (AMD EPYC, Intel Xeon).", "r²SCAN+rVV10 relaxation, 4 runs (69 atoms): 545 to 4,642 s each on 8 vCPUs (AMD EPYC, Intel Xeon).", "run in the DFT code that needed more memory, 2 runs: 310 to 1,055 s each on 8 vCPUs (AMD EPYC, Intel Xeon).", "r²SCAN+rVV10 single point (69 atoms): 387 s on 16 vCPUs (AMD EPYC).", "r²SCAN+rVV10 single point (69 atoms): 723 s on 8 vCPUs (Intel Xeon).", "rev-vdW-DF2 relaxation (69 atoms): 198 s on 8 vCPUs (Intel Xeon).", "rev-vdW-DF2 single point (69 atoms): 153 s on 8 vCPUs (AMD EPYC).", "vdW-DF2 relaxation (69 atoms): 330 s on 8 vCPUs (AMD EPYC).", "vdW-DF2 single point (69 atoms): 134 s on 16 vCPUs (Intel Xeon)."]}